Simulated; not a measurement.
{"formula": "Ba4Au3Sn", "space_group": "Pmm2", "property": "Mössbauer parameters", "of": {"nucleus": "197Au"}, "method": {"name": "r²SCAN", "program": "dft", "known_error": "Those of linear gold(I) were 11 to 38% too small, and those of square-planar gold(III) up to 1.9 mm/s off, most of all where the measured one is near zero."}, "notes": ["Spin–orbit coupling is left out, which can move the gradients at and beside Au and Sn. In our tests it moved some heavy elements' by next to nothing, and Bi's in Bi₂Se₃ by over half.", "Where the asymmetry is near 1, the signs and Vzz's axis say little.", "The line was fitted to shifts from −1.47 to +2.45 mm/s, so one outside that range may be further off."], "values": {"sites": {"Au1": {"isomer_shift_mm_per_s": null, "quadrupole_splitting_mm_per_s": -1.25, "Vzz_1e21_V_per_m2": -10.6, "asymmetry": 0.82, "Vzz_axis": "along b"}, "Au2": {"isomer_shift_mm_per_s": null, "quadrupole_splitting_mm_per_s": -1.39, "Vzz_1e21_V_per_m2": -12.4, "asymmetry": 0.62, "Vzz_axis": "along b"}, "Au3": {"isomer_shift_mm_per_s": null, "quadrupole_splitting_mm_per_s": 3.53, "Vzz_1e21_V_per_m2": 31.1, "asymmetry": 0.66, "Vzz_axis": "along a"}}}, "structure": {"cell": {"a": 4.78, "b": 4.908, "c": 12.05}, "sites": [["Ba", "1a", 0, 0, 0], ["Ba", "1b", 0, 0.5, 0.2834], ["Ba", "1c", 0.5, 0, 0.5023], ["Ba", "1d", 0.5, 0.5, 0.7735], ["Au", "1a", 0, 0, 0.709], ["Au", "1b", 0, 0.5, 0.5669], ["Au", "1c", 0.5, 0, 0.212], ["Sn", "1d", 0.5, 0.5, 0.073]], "relaxed_in": "r²SCAN", "starting_structure": "a calculated one from the Alexandria database"}, "ground_state": {"method": "r²SCAN", "program": "dft", "energy_above_hull_meV_per_atom": 56, "magnetic_order": "none"}, "notes_on_the_results": {"notes": ["The parameters are for atoms at rest. Velocities are for the γ ray of 77.3 keV. The splitting has the sign of eQVzz, for the ground level's tabulated quadrupole moment Q of +547 mb (Stone, IAEA, INDC(NDS)-0833, 2021). A site's number counts its element's sites in the structure's order.", "At Au1 the isomer shift comes out as +6.54 mm/s.", "At Au2 the isomer shift comes out as +6.66 mm/s.", "At Au3 the isomer shift comes out as +5.32 mm/s.", "By Löwdin's projections in the DFT code, Au1's d orbitals hold 9.74 electrons, and dxy + dx²−y² − (dxz + dyz)/2 − dz² is 0.00, with z along the axis of Vzz; Au2's d orbitals hold 9.73 electrons, and dxy + dx²−y² − (dxz + dyz)/2 − dz² is 0.00, with z along the axis of Vzz; Au3's d orbitals hold 9.68 electrons, and dxy + dx²−y² − (dxz + dyz)/2 − dz² is −0.02, with z along the axis of Vzz. These counts move charge from anions to cations, so they compare only between sites with like neighbours, and to about 0.03 electron. A positive imbalance makes Vzz more positive, but uneven p orbitals, which aren't counted, often outweigh it.", "The isomer shift is against a source in Pt, from the density at the nucleus by a straight line that is fitted to the measured shifts of 12 sites. It misses those by nearly a fifth of their range, so the shift isn't given as a value."]}, "run_times": {"this_property": ["r²SCAN single point with electric field gradients (8 atoms, 1,430 k-points): 4.0 min on 4 vCPUs (Intel Xeon).", "r²SCAN single point with electric field gradients on a coarser k-mesh as a check (8 atoms, 704 k-points): 2.4 min on 4 vCPUs (Intel Xeon).", "r²SCAN single point (8 atoms, 336 k-points): 54 s on 4 vCPUs (AMD EPYC).", "Together these used 29 vCPU-minutes."]}}